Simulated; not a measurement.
{"formula": "Gd2Fe3Si5", "space_group": "P4/mnc", "property": "orbital make-up of the electronic states", "method": {"name": "r²SCAN, with Löwdin's projections of the states", "program": "our DFT code", "known_error": "In our tests on 61 crystals, our DFT code and VASP agreed within 0.05 eV on a centre and 1 point on a share nine times in ten, but another choice of orbitals often changes a share by 10 to 60% of itself, and typically moves a centre by 0.1 eV, or by 0.3 for an early metal's d and 0.7 for a metal's p."}, "notes": ["Our DFT code projects the states on free atoms' orbitals, made orthogonal by Löwdin's method, and our own script averages over energy, so counts and shares are approximate.", "A shell's centre is the mean energy of the middle 80% of its filled states, over all its element's atoms, and its marks are the means around their 10% and 90% points. Its count includes its share of the bonds, so a formally empty shell has one too.", "r²SCAN puts Gd's filled 4f states about 3 eV too high, and its empty ones too low.", "Energies are from the Fermi level, and states are counted down to −12 eV, or −17 for Gd 5d and Si 3p. A shell may have gaps between its marks, so its centre is a mean and needn't be a level. Weight in a distant band can pull a mark far out, and the centre too.", "Densities of states are of both spins, and are converged to about 5%, except beside narrow peaks and in dips. Those at the Fermi level are averaged over about 0.1 eV, so beside a steep edge they take in its tail.", "The rest of the states lies in shells that aren't named, such as most elements' outer s, or in no orbital, as between the atoms. Most metals' empty p shells aren't projected on, so their neighbours' counts and shares take in part of that weight.", "The d shell of Gd is wide enough to take in part of the neighbours' states, so its weight in the filled states and at the Fermi level can be too high.", "These states are calculated without spin–orbit coupling, which would split Gd 4f.", "The remaining notes are on the crystal's structure and ground state.", "r²SCAN puts the magnetic metals Cr, Fe and Co too low in energy beside many of their compounds, so one that has been made can seem unstable, most of all where that element is among its competing phases.", "r²SCAN can give a metal moments that are too large, or that the real one lacks, and can choose the wrong order."], "caution": "The crystal's structure or ground state is in some doubt; see the notes after the results.", "structure": {"cell": {"a": 10.352, "c": 5.547}, "sites": [["Gd", "8h", 0.068, 0.2366, 0], ["Fe", "4d", 0, 0.5, 0.25], ["Fe", "8h", 0.3534, 0.6241, 0], ["Si", "4e", 0, 0, 0.2794], ["Si", "8g", 0.1777, 0.6777, 0.25], ["Si", "8h", 0.1785, 0.4809, 0]], "relaxed_in": "r²SCAN", "starting_structure": "a calculated one from the Open Quantum Materials Database"}, "values": {"filled_shells": {"Gd 5d": {"electrons_per_atom": 2.5, "centre_eV": -3.1, "lower_mark_eV": -8.1, "upper_mark_eV": -0.7}, "Gd 4f": {"electrons_per_atom": 7.1, "centre_eV": -4.83, "lower_mark_eV": -4.9, "upper_mark_eV": -4.7}, "Fe 3d": {"electrons_per_atom": 7.1, "centre_eV": -1.92, "lower_mark_eV": -4.1, "upper_mark_eV": -0.6}, "Si 3p": {"electrons_per_atom": 2.8, "centre_eV": -3.93, "lower_mark_eV": -8.2, "upper_mark_eV": -1.4}}, "states_at_the_fermi_level_per_eV_per_atom": 0.24, "mean_states_per_eV_per_atom_in_ranges_from_the_fermi_level": {"−1.5 to 0 eV": 0.81, "−0.3 to 0 eV": 0.34, "0 to 0.3 eV": 0.34, "0 to 1.5 eV": 0.5}, "shares_at_the_fermi_level_percent": {"Fe 3d": 57, "Si 3p": 19, "Gd 5d": 16, "Gd 4f": 2, "the rest": 7}, "states_at_the_fermi_level_per_eV_per_atom_of_its_element": {"Gd 5d": 0.19, "Gd 4f": 0.021, "Fe 3d": 0.45, "Si 3p": 0.088}}, "ground_state": {"method": "r²SCAN", "program": "our DFT code", "energy_above_hull_meV_per_atom": 9, "magnetic_order": "antiferromagnetic", "kind_of_order_is_decided_in_this_method": false}, "notes_on_the_results": {"notes": ["Within 1.5 eV of the Fermi level the density of states, per eV and atom and averaged over about 0.1 eV, is highest (1.16) at the lower end of that range. Within 1.5 eV of the Fermi level it is lowest (0.24) at the Fermi level.", "The remaining notes are on the crystal's structure and ground state.", "The magnetic order is undecided, since the lowest states are too close to rank with confidence."]}, "run_times": {"this_property": ["Our DFT code, r²SCAN single point with density of states (40 atoms, 112 k-points, 588-point k-mesh for the density of states, spin-polarised): 31 min on 16 vCPUs (AMD EPYC)."]}}